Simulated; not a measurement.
{"formula": "Ba4Sb2O", "space_group": "I4mm", "property": "electric field gradients and quadrupole couplings", "method": {"name": "r²SCAN+rVV10", "program": "dft", "known_error": "In our tests on 74 crystals, 83 quadrupole couplings of various elements lay typically 10% from the measured ones, and within 25% four times in five, though small ones can be far off."}, "notes": ["The gradients are for atoms at rest. Vzz is the tensor's principal value of largest size. A coupling is the size of eQVzz/h, for the isotope's tabulated quadrupole moment Q (Stone, IAEA, INDC(NDS)-0833, 2021). A site's number counts its element's sites in the structure's order.", "Spin–orbit coupling is left out, which can move the gradients at and beside Sb. In our tests it moved some heavy elements' by next to nothing, and Bi's in Bi₂Se₃ by over half.", "The remaining notes are on the crystal's structure and ground state.", "Without spin–orbit coupling, a narrow gap in r²SCAN+rVV10 of a compound of Sb, Te, Hg or Tl can be too wide as well as too narrow.", "With spin–orbit coupling a gap in r²SCAN+rVV10 is usually too narrow, so it needn't be nearer the real one than the gap without."], "values": {"sites": {"Ba1": {"Vzz_1e21_V_per_m2": -7.63, "asymmetry": 0.0, "isotope": "137Ba", "quadrupole_coupling_size_MHz": 43.5, "highest_NQR_line_MHz": 21.8}, "Ba2": {"Vzz_1e21_V_per_m2": 4.21, "asymmetry": 0.0, "isotope": "137Ba", "quadrupole_coupling_size_MHz": 24.0, "highest_NQR_line_MHz": 12.0}, "Ba3": {"Vzz_1e21_V_per_m2": -15.4, "asymmetry": 0.5, "isotope": "137Ba", "quadrupole_coupling_size_MHz": 87.7, "highest_NQR_line_MHz": 45.6}, "Sb1": {"Vzz_1e21_V_per_m2": -2.98, "asymmetry": 0.0, "Vzz_axis": "along c (towards a neighbouring Ba)", "isotope": "121Sb", "quadrupole_coupling_size_MHz": 39.1, "highest_NQR_line_MHz": 11.7}, "Sb2": {"Vzz_1e21_V_per_m2": -4.08, "asymmetry": 0.0, "Vzz_axis": "along c (towards a neighbouring Ba)", "isotope": "121Sb", "quadrupole_coupling_size_MHz": 53.5, "highest_NQR_line_MHz": 16.1}, "O": {"Vzz_1e21_V_per_m2": 3.26, "asymmetry": 0.0, "isotope": "17O", "quadrupole_coupling_size_MHz": 2.02, "highest_NQR_line_MHz": 0.605}}}, "structure": {"cell": {"a": 5.221, "c": 18.496}, "sites": [["Ba", "2a", 0, 0, 0], ["Ba", "2a", 0, 0, 0.3454], ["Ba", "4b", 0, 0.5, 0.1652], ["Sb", "2a", 0, 0, 0.5298], ["Sb", "2a", 0, 0, 0.8033], ["O", "2a", 0, 0, 0.1463]], "relaxed_in": "r²SCAN+rVV10", "starting_structure": "a guess, made by putting other elements into another crystal's structure, and relaxing or resizing it with learned potentials"}, "ground_state": {"method": "r²SCAN+rVV10", "program": "dft", "energy_above_hull_meV_per_atom": 0, "magnetic_order": "none"}, "notes_on_the_results": {"notes": ["By Löwdin's projections, Sb1's p orbital along the axis of Vzz holds 1.33 electrons, and the two across it 1.33 each on average; Sb2's p orbital along the axis of Vzz holds 1.36 electrons, and the two across it 1.34 each on average. These counts move charge from anions to cations, so they compare only between sites with like neighbours, and to about 0.03 electron. In our tests an imbalance of under 0.2 electron followed the gradient poorly."]}, "run_times": {"this_property": ["r²SCAN+rVV10 single point with electric field gradients (7 atoms, 147 k-points): 23 s on 4 vCPUs (AMD EPYC).", "r²SCAN+rVV10 single point (7 atoms, 147 k-points): 28 s on 4 vCPUs (AMD EPYC).", "Together these used 3.4 vCPU-minutes."]}}